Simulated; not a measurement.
{"formula": "RbScSiO4", "space_group": "P2_1/m", "property": "Bader charges", "method": {"name": "r²SCAN, with Bader's analysis of the density", "program": "our DFT code", "known_error": "In our tests on over 100 crystals, our DFT code's and VASP's mean charges of an element differed by 0.01 e in the median, and by about 0.3 e at most, in perchlorates, where our DFT code's match a calculation with all the electrons."}, "notes": ["A Bader charge is not an oxidation state: in a salt it's usually smaller, and in an alloy it also counts how the atoms share the space.", "Our own script averages the atoms' charges, and gives any maximum of the density on a bond between two like atoms of a non-metal or metalloid to those atoms.", "The remaining notes are on the crystal's structure and ground state.", "The gap in r²SCAN is typically 20 to 30% too narrow, by our tests."], "structure": {"cell": {"a": 5.273, "b": 5.561, "c": 7.541, "beta": 109.46}, "sites": [["Rb", "2e", 0.1932, 0.25, 0.4375], ["Sc", "2e", 0.2965, 0.25, 0.968], ["Si", "2e", 0.7499, 0.25, 0.8518], ["O", "2e", 0.9336, 0.25, 0.7179], ["O", "2e", 0.9702, 0.25, 0.0613], ["O", "4f", 0.4614, 0.5253, 0.1666]], "relaxed_in": "r²SCAN", "starting_structure": "a calculated one from the Alexandria database"}, "values": {"mean_charges_e": {"Rb": 0.88, "Sc": 2.11, "Si": 3.29, "O": -1.57}, "mean_basin_volumes_Å3": {"Rb": 26.5, "Sc": 8.9, "Si": 2.8, "O": 16.4}}, "ground_state": {"method": "r²SCAN", "program": "our DFT code", "energy_above_hull_meV_per_atom": 69, "magnetic_order": "none"}, "run_times": {"this_property": ["Our DFT code, r²SCAN single point with Bader charges (14 atoms, 200 k-points): 17 s on 4 vCPUs (AMD EPYC)."]}}